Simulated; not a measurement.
{"formula": "CsCl", "space_group": "Pm-3m", "property": "the optical frequencies, with the atoms that move in each", "method": {"name": "lattice dynamics at Γ, starting from the crystal as relaxed in PBE", "program": "our DFT code", "run_in": "PBE", "as_run": ["Our DFT code calculated the vibrations at Γ by perturbation theory in PBE, for the relaxed crystal."], "in_general": "The harmonic frequencies at the zone centre of the primitive cell are calculated in the ground state's own method and magnetic order, for a metal or an insulator. They leave out the longitudinal shift, anharmonicity and the rest of the zone, so they can't show that a crystal is stable. Against 15 or more crystals' measurements, r²SCAN's and HSE06's highest frequency was typically 2 or 3% off, more if soft. Our DFT code gives the force constants, or VASP the forces on displaced atoms, from which our own scripts take them. The scripts impose the crystal's symmetry and the acoustic sum rule, and find the modes."}, "notes": ["Our DFT code calculated the vibrations at Γ by perturbation theory in PBE, for the relaxed crystal."], "structure": {"cell": {"a": 4.206}, "sites": [["Cs", "1a", 0, 0, 0], ["Cl", "1b", 0.5, 0.5, 0.5]], "relaxed_in": "PBE", "starting_structure": "a measured one from the Crystallography Open Database"}, "values": {"lowest_optical_vibration_at_Γ_in_cm⁻¹": 74, "highest_vibration_at_Γ_without_the_longitudinal_shift_in_cm⁻¹": 74}, "notes_on_the_results": {"notes": ["Optical vibrations at Γ in cm⁻¹: 74 (×3). Its kinetic energy is 79% Cl and 21% Cs. In a polar crystal these are the transverse frequencies.", "Each element's frequency in cm⁻¹, if one of its atoms moved in every primitive cell, all in step, with the other atoms held, as a root mean square over sites and directions: Cs 34 and Cl 66. The root mean square of all the frequencies at Γ, with the three acoustic ones as zero, is 52 cm⁻¹."]}, "run_times": {"this_calculation": ["Our DFT code, PBE DFPT Γ-point phonons with their ground state (2 atoms, 128 k-points): 2 s on 4 vCPUs (Intel Xeon)."]}}